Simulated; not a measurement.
{"formula": "RbNiSbF6", "space_group": "P3", "property": "band gap", "method": {"name": "HSE06, without phonons or spin–orbit coupling, but for the values that name the coupling", "program": "dft", "known_error": "In our tests on 44 magnetic insulators of 3d metals, HSE06 missed the measured gap, mostly an edge of absorption, by 0.7 eV on average, and was usually too wide."}, "notes": ["The least direct gap is taken within one spin.", "Excitations within a partly filled d shell can absorb light far below this gap.", "That is with the moments along c, and is only an estimate, since a magnet's band edges may be other states in the two methods.", "The remaining notes are on the crystal's structure and ground state.", "r²SCAN+U can choose the wrong magnetic order, or give one to a crystal that really has none."], "caution": "The crystal's structure or ground state is in some doubt; see the notes after the results.", "structure": {"cell": {"a": 5.658, "c": 5.545}, "sites": [["Rb", "1a", 0, 0, 0], ["Ni", "1b", "1/3", "2/3", 0.4376], ["Sb", "1c", "2/3", "1/3", 0.5046], ["F", "3d", 0.0677, 0.3429, 0.6157], ["F", "3d", 0.4429, 0.4147, 0.2546]], "relaxed_in": "r²SCAN+U (U = 2.4 eV on Ni)", "starting_structure": "a calculated one from the Alexandria database"}, "values": {"band_gap_eV": 5.37, "gap_type": "indirect", "valence_top_at": "H", "conduction_bottom_at": "L", "least_direct_gap_eV": 5.41, "least_direct_gap_at": "L", "band_gap_with_spin_orbit_eV": 5.35, "sizes_of_the_largest_moments_within_atomic_spheres_μB": {"Ni": 1.74}}, "ground_state": {"method": "r²SCAN+U", "program": "dft", "energy_above_hull_meV_per_atom": 88, "band_gap_eV": 4.29, "band_gap_with_spin_orbit_eV": 4.26, "magnetic_order": "ferromagnetic", "kind_of_order_is_decided_in_this_method": false}, "notes_on_the_results": {"notes": ["Both edges belong to the minority spin.", "The gap with spin–orbit coupling is HSE06's, less the 0.02 eV that the coupling takes from the gap in r²SCAN+U on this structure.", "The remaining notes are on the crystal's structure and ground state.", "The magnetic order is undecided, since the lowest states are too close to rank with confidence.", "The gap depends on the order: in r²SCAN+U and on the same k-points, another state, with opposed spins and no net moment, has a gap that is 0.09 eV wider."]}, "run_times": {"this_property": ["HSE06 single point with band energies (9 atoms, 4×4×4 k-mesh, bands at 1 k-point, spin-polarised): 52 s on 16 vCPUs (Intel Xeon)."]}}